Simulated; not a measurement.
{"formula": "LiCuIn2Te4", "space_group": "I-4", "property": "orbital make-up of the electronic states", "method": {"name": "r²SCAN+rVV10, with Löwdin's projections of the states", "program": "our DFT code", "known_error": "In our tests on 61 crystals, our DFT code and VASP agreed within 0.05 eV on a centre and 1 point on a share nine times in ten, but another choice of orbitals often changes a share by 10 to 60% of itself, and typically moves a centre by 0.1 eV, or by 0.3 for an early metal's d and 0.7 for a metal's p."}, "notes": ["Our DFT code projects the states on free atoms' orbitals, made orthogonal by Löwdin's method, and our own script averages over energy, so counts and shares are approximate.", "A shell's centre is the mean energy of the middle 80% of its filled states, over all its element's atoms, and its marks are the means around their 10% and 90% points. Its count includes its share of the bonds, so a formally empty shell has one too.", "Energies are from the valence-band top, and states are counted down to −12 eV, or −17 for In 5s, In 5p, Te 5s and Te 5p. A shell may have gaps between its marks, so its centre is a mean and needn't be a level. Weight in a distant band can pull a mark far out, and the centre too.", "The shares of the highest filled and the lowest empty state are means over any states that are degenerate with them. Those within 0.3 eV can differ, since a flatter band nearby can outweigh that state.", "The rest of the states lies in shells that aren't named, such as most elements' outer s, or in no orbital, as between the atoms. Most metals' empty p shells aren't projected on, so their neighbours' counts and shares take in part of that weight.", "These states are calculated without spin–orbit coupling, which would split In 5p and Te 5p.", "The remaining notes are on the crystal's structure and ground state.", "r²SCAN+rVV10 puts Cu's and Ag's filled d levels too high, so such a compound's gap is typically 0.6 to 1.1 eV too narrow, and can close.", "With spin–orbit coupling a gap in r²SCAN+rVV10 is usually too narrow, so it needn't be nearer the real one than the gap without."], "values": {"filled_shells": {"Cu 3d": {"electrons_per_atom": 9.8, "centre_eV": -1.8, "lower_mark_eV": -2.9, "upper_mark_eV": -0.6}, "In 5s": {"electrons_per_atom": 1.1, "centre_eV": -6.15, "lower_mark_eV": -11.4, "upper_mark_eV": -3.7}, "In 5p": {"electrons_per_atom": 1.7, "centre_eV": null, "lower_mark_eV": null, "upper_mark_eV": -1.4}, "Te 5s": {"electrons_per_atom": 1.7, "centre_eV": -11.1, "lower_mark_eV": -11.7, "upper_mark_eV": -8.3}, "Te 5p": {"electrons_per_atom": 4.5, "centre_eV": -2.55, "lower_mark_eV": -4.9, "upper_mark_eV": -0.7}}, "shares_within_0.3_eV_of_the_valence_band_top_percent": {"Te 5p": 66, "Cu 3d": 28, "In 5p": 2, "Te 5s": 1, "the rest": 3}, "shares_within_0.3_eV_of_the_conduction_band_bottom_percent": {"Te 5p": 33, "In 5s": 32, "Te 5s": 14, "In 5p": 5, "Cu 3d": 2, "the rest": 13}, "shares_of_the_highest_filled_state_percent": {"Te 5p": 71, "Cu 3d": 25, "In 5p": 1, "Te 5s": 1, "the rest": 2}, "shares_of_the_lowest_empty_state_percent": {"In 5s": 32, "Te 5p": 25, "Te 5s": 21, "Cu 3d": 1, "the rest": 20}}, "structure": {"cell": {"a": 6.281, "c": 12.6}, "sites": [["Li", "2a", 0, 0, 0], ["Cu", "2c", 0, 0.5, 0.25], ["In", "2b", 0, 0, 0.5], ["In", "2d", 0, 0.5, 0.75], ["Te", "8g", 0.2273, 0.2592, 0.129]], "relaxed_in": "r²SCAN+rVV10", "starting_structure": "a calculated one from the Materials Project"}, "ground_state": {"method": "r²SCAN+rVV10", "program": "our DFT code", "energy_above_hull_meV_per_atom": 6, "magnetic_order": "none"}, "notes_on_the_results": {"notes": ["Part of In 5p lies far down, among the s bands, which pull its lower mark down to −11.1 eV, and can pull its centre too, which comes out at −4.53 eV, so neither is given as a value."]}, "run_times": {"this_property": ["Our DFT code, r²SCAN+rVV10 single point with density of states (8 atoms, 5×5×5 k-mesh, 10×10×10 k-mesh for the density of states): 40 s on 16 vCPUs (Intel Xeon)."]}}